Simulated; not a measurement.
{"material": "amorphous Nb₀.₉Hf₀.₁O₂.₄₅ on Ge₇Sn", "family": "amorphous insulators on silicon, germanium and other cubic channels", "design": {"channel": "Ge7Sn", "host": "Nb", "guest": "Hf", "share": 0.1, "nitrogen": 0}, "what": "one periodic stack of amorphous Nb₀.₉Hf₀.₁O₂.₄₅ and Ge₇Sn(001), with two interfaces", "formula": "Hf4Nb34Sn12Ge76O109", "method": "A stack is periodic, with two abrupt interfaces on Ge₇Sn(001), and has no native oxide, interlayer, hydrogen or fixed charge. The insulator has just enough extra anions to take the electrons of the faces' cut bonds. The channel is an unstrained, ordered cell of eight atoms, and not a random alloy. The insulator was melted and quenched between the faces by the learned potential PET-MAD, with every mass set to 25 u, under restraints that keep the channel whole, its back bonds free of anions, the anions apart and the film unpolarised. Then r²SCAN relaxed it for up to about eight steps at one k-point, with the channel's inner planes held, and lined up the two sides by the potentials at their atoms. The insulator's edges are medians over 6 cells of the glass alone, which PET-MAD quenched and r²SCAN relaxed. They are from PBE0 with 1/ε∞ of exact exchange, in one snapshot of PET-MAD's zero-point and 300 K vibrations. The channel's edges are HSE06's at r²SCAN's lattice, with the valence edge raised as spin–orbit coupling raises r²SCAN's. The code is our DFT code, but for the channel's lattice and spin–orbit shift and the glass's ε∞, which are VASP's.", "check_against_measurements": {"summary": "This method failed its check, against internal photoemission from one group on 12 channels and photoemission from seven groups on silicon. Between channels, a change in the insulator's conduction edge over the channel's valence edge was 0.68 eV off (root mean square), where 0.5 was allowed and predicting no change gives 0.70. A change of insulator was 0.69 eV off for electrons, against 0.64, and 0.87 for holes, against 0.92. Without silica, both were about twice as far off as predicting no change. Against internal photoemission, the conduction edges of insulators other than silica lay 0.5 eV too low on silicon, on average, and 0.5 eV too high on germanium. Barriers for holes were 0.7 eV too high on average, and Al₂O₃'s and HfO₂'s on silicon 0.9 to 2.3 eV too high. Nine of the alloy channels weren't compared, SiGe among them. The channel's gap, which the barrier for electrons subtracts, is unchecked, as are the density, the permittivity and the bonds.", "properties": {}}, "caveats": ["The potential feels no long-range field, and it sets where the ions near the interface end up, and so the interface's dipole. Melting eight pairs again in r²SCAN moved their mean barriers by up to 0.7 eV, and the standard errors leave that out.", "A stack has a gap if r²SCAN gives it over 0.3 eV at its one k-point. The others are averaged in, and the mean is unsound if they are the majority.", "By our own rule, a cell is partly crystallised if its cations' strongest Bragg peak is over half a perfect crystal's. Glassy ones have 0.15 to 0.4 of it, and some lie between.", "The hybrid's gaps of these glasses can miss those of real films by about 2 eV either way. Silica's is 9.9 eV against a measured 8.9 (Afanas'ev and Stesmans, 2000)."], "caution": "Some of these results are doubtful; see the notes after them.", "this_stack": {"electron_barrier_ev": 1.281, "hole_barrier_ev": 4.054, "r2scan_gap_at_one_k_point_ev": 0.725}, "mean_of_all_stacks": {"electron_barrier_ev": 1.441, "hole_barrier_ev": 3.893, "percent_with_a_gap": 50.0}, "partly_crystallised": false, "strongest_bragg_peak_of_the_cations": 0.2, "mean_atom_of_the_channel_faces": {"bonds_to_insulator_anions": 2.25, "bonds_to_insulator_cations": 0.0, "bonds_along_the_face": 0.0, "share_with_under_four_bonds": 0.0}, "largest_force_left_ev_angstrom": 0.103, "quench_ps": 14.7, "structure_from_learned_potential": {"lattice_angstrom": [[11.592, 0.0, 0.0], [0.0, 11.592, 0.0], [0.0, 0.0, 37.226]], "sites_fractional": [["Ge", 0.9714, 0.986, 0.3993], ["Ge", 0.2703, 0.2974, 0.3889], ["Ge", 0.9813, 0.4775, 0.3914], ["Ge", 0.2596, 0.7785, 0.3945], ["Ge", 0.4775, 0.9714, 0.3939], ["Ge", 0.759, 0.2923, 0.3886], ["Ge", 0.4928, 0.4829, 0.384], ["Ge", 0.7569, 0.7811, 0.3916], ["Ge", 0.1219, 0.3823, 0.35], ["Sn", 0.373, 0.1282, 0.3551], ["Ge", 0.1189, 0.8858, 0.3565], ["Sn", 0.3673, 0.6343, 0.3518], ["Ge", 0.6249, 0.3782, 0.3455], ["Sn", 0.8711, 0.1305, 0.3547], ["Ge", 0.6169, 0.8789, 0.3515], ["Sn", 0.8712, 0.6303, 0.3534], ["Ge", 0.0039, 0.2521, 0.3124], ["Ge", 0.2442, 0.9996, 0.3139], ["Ge", 0.0061, 0.757, 0.3139], ["Ge", 0.2447, 0.5005, 0.311], ["Ge", 0.5019, 0.2482, 0.3112], ["Ge", 0.7451, 0.9986, 0.313], ["Ge", 0.5038, 0.7543, 0.3114], ["Ge", 0.7492, 0.5024, 0.3103], ["Ge", 0.125, 0.125, 0.2738], ["Ge", 0.375, 0.375, 0.2738], ["Ge", 0.125, 0.625, 0.2738], ["Ge", 0.375, 0.875, 0.2738], ["Ge", 0.625, 0.125, 0.2738], ["Ge", 0.875, 0.375, 0.2738], ["Ge", 0.625, 0.625, 0.2738], ["Ge", 0.875, 0.875, 0.2738], ["Ge", 0.0041, 0.9959, 0.2361], ["Ge", 0.2459, 0.2541, 0.2361], ["Ge", 0.0041, 0.4959, 0.2361], ["Ge", 0.2459, 0.7541, 0.2361], ["Ge", 0.5041, 0.9959, 0.2361], ["Ge", 0.7459, 0.2541, 0.2361], ["Ge", 0.5041, 0.4959, 0.2361], ["Ge", 0.7459, 0.7541, 0.2361], ["Ge", 0.125, 0.375, 0.1959], ["Sn", 0.375, 0.125, 0.1959], ["Ge", 0.125, 0.875, 0.1959], ["Sn", 0.375, 0.625, 0.1959], ["Ge", 0.625, 0.375, 0.1959], ["Sn", 0.875, 0.125, 0.1959], ["Ge", 0.625, 0.875, 0.1959], ["Sn", 0.875, 0.625, 0.1959], ["Ge", 0.0041, 0.2541, 0.1557], ["Ge", 0.2459, 0.9959, 0.1557], ["Ge", 0.0041, 0.7541, 0.1557], ["Ge", 0.2459, 0.4959, 0.1557], ["Ge", 0.5041, 0.2541, 0.1557], ["Ge", 0.7459, 0.9959, 0.1557], ["Ge", 0.5041, 0.7541, 0.1557], ["Ge", 0.7459, 0.4959, 0.1557], ["Ge", 0.125, 0.125, 0.1181], ["Ge", 0.375, 0.375, 0.1181], ["Ge", 0.125, 0.625, 0.1181], ["Ge", 0.375, 0.875, 0.1181], ["Ge", 0.625, 0.125, 0.1181], ["Ge", 0.875, 0.375, 0.1181], ["Ge", 0.625, 0.625, 0.1181], ["Ge", 0.875, 0.875, 0.1181], ["Ge", 0.013, 0.991, 0.078], ["Ge", 0.2479, 0.2506, 0.0774], ["Ge", 0.9973, 0.5033, 0.078], ["Ge", 0.2557, 0.7431, 0.0806], ["Ge", 0.498, 0.0026, 0.0788], ["Ge", 0.7522, 0.2488, 0.0821], ["Ge", 0.5066, 0.4917, 0.0795], ["Ge", 0.7502, 0.7525, 0.079], ["Ge", 0.1229, 0.3817, 0.0397], ["Sn", 0.3958, 0.1435, 0.0323], ["Ge", 0.1469, 0.8658, 0.0394], ["Sn", 0.3708, 0.6058, 0.0368], ["Ge", 0.6461, 0.381, 0.0425], ["Sn", 0.8636, 0.11, 0.0395], ["Ge", 0.6229, 0.8728, 0.0417], ["Sn", 0.8649, 0.6271, 0.0323], ["Ge", 0.9711, 0.2778, 0.0034], ["Ge", 0.304, 0.9559, 0.9977], ["Ge", 0.0313, 0.7408, 0.9962], ["Ge", 0.2152, 0.5185, 0.9871], ["Ge", 0.5791, 0.2594, 0.9911], ["Ge", 0.7073, 0.9965, 0.9912], ["Ge", 0.5069, 0.7478, 0.9994], ["Ge", 0.7664, 0.466, 0.9857], ["O", 0.49, 0.2669, 0.7171], ["O", 0.427, 0.479, 0.8268], ["O", 0.2274, 0.2157, 0.5042], ["O", 0.2199, 0.9706, 0.9576], ["O", 0.2302, 0.474, 0.4744], ["O", 0.8997, 0.3914, 0.9794], ["O", 0.5776, 0.6817, 0.9602], ["O", 0.9342, 0.7282, 0.7725], ["O", 0.0136, 0.8296, 0.9551], ["O", 0.6582, 0.1797, 0.6532], ["O", 0.0158, 0.2061, 0.9613], ["Nb", 0.3001, 0.2979, 0.4739], ["Nb", 0.7269, 0.0464, 0.7426], ["O", 0.8469, 0.315, 0.7702], ["O", 0.6065, 0.9316, 0.6198], ["Nb", 0.6683, 0.7768, 0.6302], ["O", 0.2626, 0.1842, 0.9259], ["Nb", 0.5933, 0.1295, 0.8489], ["O", 0.8869, 0.4166, 0.8896], ["O", 0.6001, 0.729, 0.5044], ["O", 0.8017, 0.5657, 0.7506], ["O", 0.9041, 0.8957, 0.8236], ["O", 0.6728, 0.5303, 0.4906], ["Nb", 0.4254, 0.2276, 0.9152], ["O", 0.9932, 0.1844, 0.5959], ["Nb", 0.1338, 0.2715, 0.9307], ["O", 0.0099, 0.6562, 0.5755], ["Nb", 0.7399, 0.4169, 0.7551], ["O", 0.5916, 0.1959, 0.5768], ["O", 0.8482, 0.0149, 0.9699], ["O", 0.7991, 0.099, 0.7004], ["O", 0.0134, 0.6652, 0.4973], ["Nb", 0.9971, 0.4264, 0.8533], ["Nb", 0.3633, 0.5619, 0.5048], ["O", 0.8542, 0.9471, 0.896], ["O", 0.9282, 0.8725, 0.5681], ["O", 0.6277, 0.7137, 0.5829], ["O", 0.7171, 0.2676, 0.8392], ["O", 0.9321, 0.57, 0.832], ["O", 0.8714, 0.3814, 0.4058], ["O", 0.079, 0.9373, 0.786], ["Nb", 0.9298, 0.886, 0.7704], ["O", 0.0569, 0.0589, 0.9125], ["O", 0.7673, 0.8936, 0.7526], ["O", 0.5078, 0.2553, 0.8206], ["O", 0.6743, 0.2544, 0.4254], ["O", 0.8778, 0.0738, 0.7733], ["O", 0.9353, 0.0707, 0.5315], ["O", 0.4652, 0.2896, 0.9599], ["O", 0.7455, 0.0678, 0.4772], ["O", 0.7384, 0.7464, 0.8207], ["Nb", 0.3461, 0.1382, 0.8225], ["O", 0.3735, 0.8689, 0.4102], ["O", 0.8797, 0.8552, 0.4984], ["O", 0.6078, 0.9747, 0.8804], ["Nb", 0.3435, 0.6622, 0.9137], ["Nb", 0.7959, 0.2487, 0.6748], ["O", 0.0161, 0.7343, 0.6544], ["O", 0.8637, 0.8797, 0.4062], ["O", 0.0078, 0.4665, 0.6284], ["Nb", 0.9273, 0.7412, 0.5358], ["O", 0.4086, 0.3956, 0.509], ["O", 0.6136, 0.453, 0.5556], ["Hf", 0.7363, 0.3515, 0.9084], ["O", 0.9779, 0.9815, 0.6336], ["Nb", 0.887, 0.0106, 0.4875], ["Nb", 0.3039, 0.2007, 0.605], ["O", 0.8079, 0.6506, 0.6231], ["O", 0.2176, 0.7697, 0.9195], ["O", 0.4166, 0.8586, 0.9776], ["Nb", 0.8397, 0.1871, 0.81], ["Nb", 0.9601, 0.6208, 0.6214], ["O", 0.2763, 0.2806, 0.8306], ["O", 0.5846, 0.5372, 0.4174], ["O", 0.0926, 0.8808, 0.8721], ["O", 0.436, 0.1185, 0.6258], ["O", 0.4215, 0.1278, 0.8704], ["Nb", 0.9216, 0.0361, 0.5845], ["Nb", 0.5944, 0.0958, 0.6167], ["O", 0.5696, 0.0563, 0.7342], ["Nb", 0.6101, 0.6308, 0.46], ["O", 0.7383, 0.0516, 0.8336], ["O", 0.5889, 0.3774, 0.7706], ["Hf", 0.5884, 0.4089, 0.83], ["O", 0.3862, 0.301, 0.5742], ["O", 0.4321, 0.8129, 0.9056], ["Nb", 0.5155, 0.2046, 0.758], ["Nb", 0.6365, 0.6249, 0.9155], ["O", 0.1045, 0.3328, 0.8858], ["Nb", 0.1327, 0.6103, 0.4671], ["O", 0.4909, 0.6021, 0.8966], ["O", 0.5878, 0.2392, 0.8948], ["O", 0.4397, 0.6195, 0.4654], ["O", 0.95, 0.3145, 0.8242], ["Nb", 0.8247, 0.6308, 0.8005], ["O", 0.4482, 0.0616, 0.9352], ["Nb", 0.5304, 0.32, 0.5465], ["O", 0.6489, 0.9082, 0.9548], ["O", 0.7459, 0.368, 0.7039], ["Nb", 0.6244, 0.6239, 0.5418], ["O", 0.2061, 0.2718, 0.4305], ["O", 0.6375, 0.1253, 0.9779], ["O", 0.5738, 0.7118, 0.658], ["O", 0.7908, 0.8463, 0.6631], ["Nb", 0.0122, 0.2959, 0.6324], ["O", 0.8356, 0.3122, 0.631], ["O", 0.7757, 0.0616, 0.5942], ["O", 0.1925, 0.7179, 0.4339], ["O", 0.9843, 0.0276, 0.4458], ["O", 0.1799, 0.3993, 0.9559], ["O", 0.5551, 0.0183, 0.4308], ["O", 0.6881, 0.172, 0.775], ["O", 0.1788, 0.2824, 0.6297], ["O", 0.6821, 0.3445, 0.9619], ["Nb", 0.8987, 0.0692, 0.9253], ["Hf", 0.7554, 0.8857, 0.8571], ["O", 0.3624, 0.1585, 0.7719], ["O", 0.3809, 0.3968, 0.4032], ["O", 0.2702, 0.58, 0.8789], ["O", 0.9715, 0.2394, 0.6769], ["O", 0.2377, 0.6618, 0.5067], ["O", 0.7054, 0.7349, 0.4337], ["O", 0.2376, 0.0988, 0.5793], ["O", 0.1079, 0.6228, 0.9766], ["O", 0.4538, 0.606, 0.5432], ["O", 0.9643, 0.1111, 0.8387], ["Nb", 0.1229, 0.8957, 0.925], ["O", 0.6993, 0.7474, 0.8917], ["Nb", 0.9434, 0.8755, 0.6696], ["O", 0.0424, 0.5307, 0.4317], ["O", 0.7994, 0.6569, 0.5393], ["Nb", 0.5229, 0.9307, 0.9238], ["O", 0.9774, 0.906, 0.717], ["O", 0.5924, 0.246, 0.5076], ["Nb", 0.2939, 0.4344, 0.8507], ["O", 0.4295, 0.2131, 0.4577], ["O", 0.3672, 0.3606, 0.8922], ["O", 0.5036, 0.0491, 0.8153], ["O", 0.8224, 0.1952, 0.9086], ["Hf", 0.5946, 0.1588, 0.4598], ["O", 0.1473, 0.4723, 0.832], ["O", 0.3261, 0.5764, 0.9551], ["O", 0.2168, 0.0448, 0.8312], ["O", 0.6488, 0.4699, 0.8788], ["O", 0.7521, 0.5253, 0.9388], ["Nb", 0.0616, 0.9837, 0.835], ["O", 0.72, 0.4982, 0.8071]]}, "structure_after_r2scan": {"lattice_angstrom": [[11.592, 0.0, 0.0], [0.0, 11.592, 0.0], [0.0, 0.0, 37.226]], "sites_fractional": [["Ge", 0.9692, 0.9784, 0.3973], ["Ge", 0.2662, 0.2873, 0.3881], ["Ge", 0.9755, 0.467, 0.3908], ["Ge", 0.2593, 0.773, 0.3933], ["Ge", 0.4751, 0.9624, 0.3934], ["Ge", 0.755, 0.2863, 0.3875], ["Ge", 0.487, 0.4705, 0.3849], ["Ge", 0.7583, 0.7786, 0.3912], ["Ge", 0.1203, 0.3773, 0.3501], ["Sn", 0.3737, 0.1224, 0.3551], ["Ge", 0.1178, 0.8798, 0.3562], ["Sn", 0.3691, 0.6274, 0.3525], ["Ge", 0.6226, 0.3754, 0.3453], ["Sn", 0.8696, 0.1264, 0.3545], ["Ge", 0.6164, 0.874, 0.3517], ["Sn", 0.8722, 0.6268, 0.3539], ["Ge", 0.0023, 0.2491, 0.3118], ["Ge", 0.2422, 0.997, 0.3133], ["Ge", 0.0049, 0.7542, 0.313], ["Ge", 0.2426, 0.4982, 0.311], ["Ge", 0.5005, 0.2457, 0.3106], ["Ge", 0.7429, 0.9959, 0.3124], ["Ge", 0.5027, 0.7508, 0.3112], ["Ge", 0.7472, 0.5012, 0.3102], ["Ge", 0.125, 0.125, 0.2738], ["Ge", 0.375, 0.375, 0.2738], ["Ge", 0.125, 0.625, 0.2738], ["Ge", 0.375, 0.875, 0.2738], ["Ge", 0.625, 0.125, 0.2738], ["Ge", 0.875, 0.375, 0.2738], ["Ge", 0.625, 0.625, 0.2738], ["Ge", 0.875, 0.875, 0.2738], ["Ge", 0.0041, 0.9959, 0.2361], ["Ge", 0.2459, 0.2541, 0.2361], ["Ge", 0.0041, 0.4959, 0.2361], ["Ge", 0.2459, 0.7541, 0.2361], ["Ge", 0.5041, 0.9959, 0.2361], ["Ge", 0.7459, 0.2541, 0.2361], ["Ge", 0.5041, 0.4959, 0.2361], ["Ge", 0.7459, 0.7541, 0.2361], ["Ge", 0.125, 0.375, 0.1959], ["Sn", 0.375, 0.125, 0.1959], ["Ge", 0.125, 0.875, 0.1959], ["Sn", 0.375, 0.625, 0.1959], ["Ge", 0.625, 0.375, 0.1959], ["Sn", 0.875, 0.125, 0.1959], ["Ge", 0.625, 0.875, 0.1959], ["Sn", 0.875, 0.625, 0.1959], ["Ge", 0.0041, 0.2541, 0.1557], ["Ge", 0.2459, 0.9959, 0.1557], ["Ge", 0.0041, 0.7541, 0.1557], ["Ge", 0.2459, 0.4959, 0.1557], ["Ge", 0.5041, 0.2541, 0.1557], ["Ge", 0.7459, 0.9959, 0.1557], ["Ge", 0.5041, 0.7541, 0.1557], ["Ge", 0.7459, 0.4959, 0.1557], ["Ge", 0.125, 0.125, 0.1181], ["Ge", 0.375, 0.375, 0.1181], ["Ge", 0.125, 0.625, 0.1181], ["Ge", 0.375, 0.875, 0.1181], ["Ge", 0.625, 0.125, 0.1181], ["Ge", 0.875, 0.375, 0.1181], ["Ge", 0.625, 0.625, 0.1181], ["Ge", 0.875, 0.875, 0.1181], ["Ge", 0.0123, 0.9929, 0.0786], ["Ge", 0.2479, 0.2506, 0.0782], ["Ge", 0.9939, 0.5057, 0.0782], ["Ge", 0.2533, 0.745, 0.0816], ["Ge", 0.4974, 0.006, 0.0797], ["Ge", 0.7523, 0.2488, 0.0818], ["Ge", 0.5077, 0.4912, 0.0808], ["Ge", 0.7502, 0.7519, 0.0799], ["Ge", 0.1252, 0.3842, 0.0425], ["Sn", 0.3962, 0.148, 0.0327], ["Ge", 0.1489, 0.8712, 0.0406], ["Sn", 0.3772, 0.6131, 0.0397], ["Ge", 0.6418, 0.3798, 0.0427], ["Sn", 0.8729, 0.1182, 0.0392], ["Ge", 0.6311, 0.8838, 0.0454], ["Sn", 0.8619, 0.6304, 0.0307], ["Ge", 0.9807, 0.2844, 0.0056], ["Ge", 0.3058, 0.9607, 0.0011], ["Ge", 0.0369, 0.7416, 0.0002], ["Ge", 0.2214, 0.5182, 0.9969], ["Ge", 0.5784, 0.2572, 0.9928], ["Ge", 0.7251, 0.0056, 0.9969], ["Ge", 0.5094, 0.7635, 0.0088], ["Ge", 0.7632, 0.4602, 0.9886], ["O", 0.4819, 0.2463, 0.7144], ["O", 0.4194, 0.4647, 0.8268], ["O", 0.223, 0.2187, 0.5048], ["O", 0.2217, 0.9619, 0.9606], ["O", 0.2349, 0.4646, 0.471], ["O", 0.9043, 0.3998, 0.9849], ["O", 0.5957, 0.6898, 0.9751], ["O", 0.9286, 0.7095, 0.7712], ["O", 0.0314, 0.8102, 0.9548], ["O", 0.6597, 0.1594, 0.6505], ["O", 0.0335, 0.2235, 0.963], ["Nb", 0.2971, 0.2873, 0.4715], ["Nb", 0.729, 0.0281, 0.7398], ["O", 0.8492, 0.2984, 0.7723], ["O", 0.6065, 0.9156, 0.6159], ["Nb", 0.6703, 0.7634, 0.6271], ["O", 0.2648, 0.1787, 0.9312], ["Nb", 0.5893, 0.1098, 0.848], ["O", 0.8832, 0.4103, 0.8912], ["O", 0.5976, 0.7173, 0.5036], ["O", 0.8027, 0.541, 0.7488], ["O", 0.9029, 0.8742, 0.8224], ["O", 0.6722, 0.5204, 0.4911], ["Nb", 0.4286, 0.2121, 0.9152], ["O", 0.9919, 0.1767, 0.592], ["Nb", 0.1521, 0.2865, 0.9346], ["O", 0.0106, 0.6456, 0.5725], ["Nb", 0.7406, 0.3935, 0.7534], ["O", 0.5876, 0.179, 0.574], ["O", 0.8559, 0.0119, 0.9672], ["O", 0.805, 0.0801, 0.6982], ["O", 0.0123, 0.6544, 0.4952], ["Nb", 0.993, 0.4131, 0.8548], ["Nb", 0.3623, 0.5526, 0.5018], ["O", 0.853, 0.9311, 0.8938], ["O", 0.9319, 0.8626, 0.5658], ["O", 0.6252, 0.6903, 0.5826], ["O", 0.7148, 0.2403, 0.8366], ["O", 0.9257, 0.5507, 0.8308], ["O", 0.8646, 0.3749, 0.4071], ["O", 0.0777, 0.9134, 0.7849], ["Nb", 0.9309, 0.8671, 0.7671], ["O", 0.0583, 0.0418, 0.9156], ["O", 0.7654, 0.8761, 0.7522], ["O", 0.5043, 0.2359, 0.8208], ["O", 0.6664, 0.2455, 0.4236], ["O", 0.8784, 0.0526, 0.7724], ["O", 0.9336, 0.0591, 0.5281], ["O", 0.4734, 0.2829, 0.9583], ["O", 0.7459, 0.0591, 0.4747], ["O", 0.7352, 0.7237, 0.8206], ["Nb", 0.3403, 0.1227, 0.8223], ["O", 0.369, 0.864, 0.4109], ["O", 0.8798, 0.8477, 0.4965], ["O", 0.6089, 0.9615, 0.8821], ["Nb", 0.3538, 0.6504, 0.9174], ["Nb", 0.7971, 0.2291, 0.6708], ["O", 0.0172, 0.7246, 0.6507], ["O", 0.8588, 0.8783, 0.4097], ["O", 0.0107, 0.4533, 0.6263], ["Nb", 0.9269, 0.7318, 0.5325], ["O", 0.4118, 0.3857, 0.507], ["O", 0.609, 0.4369, 0.5547], ["Hf", 0.732, 0.3397, 0.909], ["O", 0.9818, 0.9746, 0.631], ["Nb", 0.8877, 0.0019, 0.4833], ["Nb", 0.3021, 0.1797, 0.6018], ["O", 0.8129, 0.6381, 0.6214], ["O", 0.2511, 0.7811, 0.9147], ["O", 0.4213, 0.8658, 0.9835], ["Nb", 0.8373, 0.1668, 0.8095], ["Nb", 0.9642, 0.6081, 0.618], ["O", 0.273, 0.2658, 0.8314], ["O", 0.5809, 0.5164, 0.4197], ["O", 0.0911, 0.8685, 0.8726], ["O", 0.4351, 0.1013, 0.6233], ["O", 0.4135, 0.1118, 0.8704], ["Nb", 0.9241, 0.025, 0.5805], ["Nb", 0.5931, 0.0801, 0.6128], ["O", 0.571, 0.0381, 0.7316], ["Nb", 0.6111, 0.6188, 0.4583], ["O", 0.7316, 0.0281, 0.8313], ["O", 0.5877, 0.3515, 0.7677], ["Hf", 0.5792, 0.3921, 0.827], ["O", 0.3835, 0.2758, 0.5703], ["O", 0.4806, 0.7772, 0.9169], ["Nb", 0.5138, 0.1849, 0.7547], ["Nb", 0.6323, 0.6449, 0.9276], ["O", 0.1123, 0.3466, 0.8893], ["Nb", 0.1319, 0.5991, 0.4644], ["O", 0.5046, 0.5668, 0.9118], ["O", 0.5901, 0.2097, 0.8957], ["O", 0.4397, 0.618, 0.4639], ["O", 0.9482, 0.2932, 0.8284], ["Nb", 0.8201, 0.6104, 0.7988], ["O", 0.4487, 0.0493, 0.9366], ["Nb", 0.5264, 0.3078, 0.5422], ["O", 0.6597, 0.9141, 0.9592], ["O", 0.7475, 0.3395, 0.7033], ["Nb", 0.6222, 0.6086, 0.5393], ["O", 0.202, 0.2544, 0.4296], ["O", 0.633, 0.1191, 0.9832], ["O", 0.5807, 0.7048, 0.6579], ["O", 0.7969, 0.8349, 0.659], ["Nb", 0.0153, 0.2834, 0.6289], ["O", 0.8351, 0.3012, 0.6287], ["O", 0.779, 0.0483, 0.5921], ["O", 0.1911, 0.7094, 0.433], ["O", 0.9906, 0.0231, 0.4437], ["O", 0.2072, 0.4033, 0.9625], ["O", 0.5531, 0.0035, 0.4312], ["O", 0.6896, 0.1529, 0.7721], ["O", 0.1799, 0.262, 0.6276], ["O", 0.6919, 0.333, 0.9636], ["Nb", 0.8983, 0.0549, 0.9216], ["Hf", 0.7535, 0.8662, 0.8557], ["O", 0.363, 0.143, 0.7719], ["O", 0.3786, 0.382, 0.4055], ["O", 0.2825, 0.5586, 0.8838], ["O", 0.9728, 0.2206, 0.6726], ["O", 0.234, 0.6456, 0.5065], ["O", 0.7045, 0.7225, 0.4326], ["O", 0.2306, 0.0748, 0.5785], ["O", 0.1091, 0.6151, 0.9857], ["O", 0.4523, 0.5924, 0.541], ["O", 0.957, 0.0884, 0.8399], ["Nb", 0.1341, 0.8876, 0.9257], ["O", 0.7035, 0.7417, 0.8945], ["Nb", 0.9478, 0.8662, 0.6659], ["O", 0.0386, 0.5183, 0.4316], ["O", 0.7983, 0.6503, 0.5382], ["Nb", 0.5388, 0.9253, 0.9278], ["O", 0.9757, 0.8874, 0.715], ["O", 0.5988, 0.2339, 0.5058], ["Nb", 0.2871, 0.4213, 0.8515], ["O", 0.4263, 0.1956, 0.4597], ["O", 0.364, 0.3409, 0.8922], ["O", 0.4972, 0.0272, 0.8163], ["O", 0.8244, 0.1878, 0.9082], ["Hf", 0.593, 0.1461, 0.4577], ["O", 0.1439, 0.4659, 0.833], ["O", 0.3212, 0.5946, 0.9609], ["O", 0.2087, 0.0319, 0.83], ["O", 0.6381, 0.4269, 0.8749], ["O", 0.7399, 0.5268, 0.9422], ["Nb", 0.0553, 0.961, 0.834], ["O", 0.7121, 0.4807, 0.8041]]}, "definitions": "The barrier for holes is the channel's valence edge less the insulator's, and that for electrons is the insulator's conduction edge less the channel's. By our own rule, the glass's valence edge passes over one filled level for every 20 anions, which in oxides usually puts it 0.2 to 0.7 eV under the highest, and with nitrogen can put it further. Its conduction edge passes over up to as many empty levels that are spread over fewer than ten atoms.", "notes_on_the_results": {"caveats": ["The channel has next to no gap in this calculation, and any that the real one has would lower the barrier for electrons."]}, "run_times": ["r²SCAN and HSE06 on the channel's crystal in our DFT code (8 atoms): 55 s on 16 vCPUs (Intel Xeon).", "melt, quench and vibrations of the glass with PET-MAD, 6 runs (100 atoms): 1,700 to 2,120 s each on 4 vCPUs (AMD EPYC).", "r²SCAN relaxation of the glass in our DFT code, 6 runs (100 atoms): 446 to 1,122 s each on 16 vCPUs (AMD EPYC, Intel Xeon).", "levels of the glass in our DFT code, once with HSE06 and twice with dielectric-dependent PBE0, 6 runs (100 atoms): 338 to 763 s each on 16 vCPUs (AMD EPYC, Intel Xeon).", "melt and quench of the insulator on the channel with PET-MAD, 10 runs (235 atoms): 581 to 1,154 s each on 16 vCPUs (AMD EPYC, Intel Xeon).", "r²SCAN relaxation of the stack in our DFT code, 10 runs (235 atoms): 431 to 1,075 s each on 16 vCPUs (AMD EPYC, Intel Xeon)."]}